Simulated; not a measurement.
{"formula": "Y4PtPS2", "space_group": "P2/m", "property": "orbital make-up of the electronic states", "method": {"name": "r²SCAN, with Löwdin's projections of the states", "program": "our DFT code", "known_error": "In our tests on 61 crystals, our DFT code and VASP agreed within 0.05 eV on a centre and 1 point on a share nine times in ten, but another choice of orbitals often changes a share by 10 to 60% of itself, and typically moves a centre by 0.1 eV, or by 0.3 for an early metal's d and 0.7 for a metal's p."}, "notes": ["Our DFT code projects the states on free atoms' orbitals, made orthogonal by Löwdin's method, and our own script averages over energy, so counts and shares are approximate.", "A shell's centre is the mean energy of the middle 80% of its filled states, over all its element's atoms, and its marks are the means around their 10% and 90% points. Its count includes its share of the bonds, so a formally empty shell has one too.", "Energies are from the Fermi level, and states are counted down to −12 eV, or −17 for Y 4d, P 3p and S 3p. A shell may have gaps between its marks, so its centre is a mean and needn't be a level. Weight in a distant band can pull a mark far out, and the centre too.", "Densities of states are of both spins, and are converged to about 5%, except beside narrow peaks and in dips. Those at the Fermi level are averaged over about 0.1 eV, so beside a steep edge they take in its tail.", "The rest of the states lies in shells that aren't named, such as most elements' outer s, or in no orbital, as between the atoms. Most metals' empty p shells aren't projected on, so their neighbours' counts and shares take in part of that weight.", "The d shell of Y is wide enough to take in part of the neighbours' states, so its weight in the filled states and at the Fermi level can be too high.", "These states are calculated without spin–orbit coupling, which would split Pt 5d."], "structure": {"cell": {"a": 6.902, "b": 3.959, "c": 6.988, "beta": 109.07}, "sites": [["Y", "2m", 0.2536, 0, 0.7548], ["Y", "2n", 0.2487, 0.5, 0.2463], ["Pt", "1a", 0, 0, 0], ["P", "1e", 0.5, 0.5, 0], ["S", "1f", 0, 0.5, 0.5], ["S", "1g", 0.5, 0, 0.5]], "relaxed_in": "r²SCAN", "starting_structure": "a calculated one from the Alexandria database"}, "values": {"filled_shells": {"Y 4d": {"electrons_per_atom": 2.0, "centre_eV": -3.28, "lower_mark_eV": null, "upper_mark_eV": -0.2}, "Pt 5d": {"electrons_per_atom": 9.0, "centre_eV": -3.67, "lower_mark_eV": -4.3, "upper_mark_eV": -2.9}, "P 3p": {"electrons_per_atom": 4.0, "centre_eV": -3.04, "lower_mark_eV": -4.4, "upper_mark_eV": -2.3}, "S 3p": {"electrons_per_atom": 4.7, "centre_eV": -4.89, "lower_mark_eV": -5.8, "upper_mark_eV": -3.5}}, "states_at_the_fermi_level_per_eV_per_atom": 0.51, "mean_states_per_eV_per_atom_in_ranges_from_the_fermi_level": {"−1.5 to 0 eV": 0.25, "−0.3 to 0 eV": 0.62, "0 to 0.3 eV": 0.51, "0 to 1.5 eV": 0.49}, "shares_at_the_fermi_level_percent": {"Y 4d": 78, "Pt 5d": 4, "S 3p": 2, "P 3p": 2, "the rest": 14}, "states_at_the_fermi_level_per_eV_per_atom_of_its_element": {"Y 4d": 0.79, "Pt 5d": 0.17, "P 3p": 0.086, "S 3p": 0.051}}, "ground_state": {"method": "r²SCAN", "program": "our DFT code", "energy_above_hull_meV_per_atom": 86, "magnetic_order": "none"}, "notes_on_the_results": {"notes": ["Part of Y 4d lies far down, among the s bands, which pull its lower mark down to −8.6 eV, so that isn't given as a value.", "Within 1.5 eV of the Fermi level the density of states, per eV and atom and averaged over about 0.1 eV, is highest (0.71) at −0.25 eV. It stays above half of that from −0.53 to +0.72 eV. Unaveraged, it is under 0.002, as in a gap or a very light band, from about −1.88 to −1.03 eV."]}, "run_times": {"this_property": ["Our DFT code, r²SCAN single point with density of states (8 atoms, 324 k-points, 1,700-point k-mesh for the density of states): 32 s on 16 vCPUs (AMD EPYC)."]}}